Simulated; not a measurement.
{"formula": "Ni2GeSi", "space_group": "P2_1/m", "property": "electron–phonon coupling and superconductivity", "method": {"name": "Harmonic phonons and their coupling to the electrons by linear response in r²SCAN, without spin–orbit coupling, and then the isotropic Eliashberg equations, with an assumed μ* of 0.13, the conventional value (arXiv:cond-mat/9604124), which we take at the phonons' root mean square energy", "program": "dft", "known_error": "In our tests on 39 superconductors it gave 0.3 to 5.5 times the measured transition temperature, and typically 1.3 times, on 20 its λ was typically 1.5 times the value inferred from experiment, and a few metals that hardly superconduct, or don't, got transitions of up to 12 K."}, "notes": ["The mesh of phonons stands for a supercell 11 Å wide. The electrons' smearing of 0.4 eV, with which the phonons were calculated, can hide a weak charge-density wave.", "A transition temperature of zero means that none was found down to 0.1 K."], "structure": {"cell": {"a": 5.214, "b": 3.381, "c": 5.72, "beta": 90.08}, "sites": [["Ni", "2e", 0.001, 0.25, 0.2977], ["Ni", "2e", 0.5109, 0.25, 0.1806], ["Ge", "2e", 0.6874, 0.25, 0.588], ["Si", "2e", 0.1834, 0.25, 0.9211]], "relaxed_in": "r²SCAN", "starting_structure": "an ordered model of a disordered alloy, made by putting other elements into a structure from the Materials Project or the Crystallography Open Database and relaxing it with the learned potential PET-OMat"}, "values": {"electron_phonon_coupling_lambda": 0.23, "lambda_by_the_element_that_moves": {"Ni": 0.13, "Ge": 0.07, "Si": 0.04}, "three_lowest_branches_share_of_lambda_percent": 25, "most_strongly_coupled_share_of_the_zone_that_gives_half_of_lambda_percent": 42, "superconducting_temperature_K": 0.0, "superconducting_temperature_at_other_mu_star_K": {"0.10": 0, "0.16": 0}, "superconducting_temperature_anisotropic_K": 0.0, "sommerfeld_coefficient_with_phonon_enhancement_mJ_per_K2_per_mol_of_formula_units": 3.1, "states_of_both_spins_at_fermi_level_per_eV_per_atom": 0.27, "plasma_energy_eV": 5.3, "root_mean_square_fermi_speed_1e6_m_per_s": 0.71, "coupling_weighted_logarithmic_mean_phonon_energy_meV": 20, "coupling_weighted_root_mean_square_phonon_energy_meV": 25, "lambda_times_mean_square_phonon_energy_meV2": 140, "phonon_energy_below_which_half_of_lambda_lies_meV": 20, "highest_phonon_energy_meV": 50}, "ground_state": {"method": "r²SCAN", "program": "dft", "energy_above_hull_meV_per_atom": 33, "magnetic_order": "none"}, "notes_on_the_results": {"notes": ["With an eighth of the points on the mesh for the Fermi surface, λ comes out 3% lower. The full mesh's density of states is within 3% of the converged one. The phonons' own mesh wasn't refined. The phonons were calculated directly at only some of the wavevectors that would double the primitive cell, so an instability there could be missed. They are only interpolated at q = (0, 0, 0.5), q = (0, 0.5, 0), q = (0.5, 0, 0), q = (0.5, 0, −0.5), q = (0.5, 0.5, 0) and q = (0.5, 0.5, −0.5) in the reciprocal axes of the cell that is given."]}, "run_times": {"this_property": ["r²SCAN single point (8 atoms, 90 k-points): 8 s on 4 vCPUs (AMD EPYC).", "r²SCAN single point (8 atoms, 840 k-points): 9 s on 16 vCPUs (Intel Xeon).", "r²SCAN relaxation (8 atoms, 400 k-points, 6 steps): 10 s on 16 vCPUs (AMD EPYC).", "r²SCAN DFPT electron–phonon coupling with its ground state, Boltzmann resistivity and Eliashberg equations (8 atoms, 486 k-points, 18-point q-mesh, 9,216-point fine k- and q-mesh): 2.8 h on 60 vCPUs (Intel Xeon).", "Together these used 169 vCPU-hours."]}}